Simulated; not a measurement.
{"material": "HfIr₃ on 6H-SiC(000-1)", "family": "contacts to silicon carbide", "design": {"semiconductor": "6H-SiC", "face": "(000-1)", "contact": "HfIr3"}, "name": "HfIr₃ on 6H-SiC(000-1)", "semiconductor": "6H-SiC", "semiconductor_face": "(000-1)", "contact": "HfIr3", "contact_structure": "relaxed from COD 1522740", "contact_space_group": "Pm-3m", "spin": "none, so any magnetic order is left out", "terminating_element": null, "segregated_element": null, "method": "Periodic cells of alternating semiconductor and contact, each with two interfaces and its own orientation of the contact, which takes the strain. The learned potential PET-MAD chose each cell's endings and arrangement. Our DFT code then relaxed all but the semiconductor's middle in r²SCAN (PAW, 480 eV). A barrier joins r²SCAN's Fermi level to the bulk's HSE06 band edges through the electrostatic potential in that middle, with spin–orbit coupling in the valence edge. It is the named face's, and the interface energy is the mean of that face's and the opposite one's. The interface energy is against the bulk semiconductor and the strained contact, whose strain energy is the learned potential's, at the chemical potentials given, which are in the middle of any range that is left free, and against the pure element for any added atoms. That with no reservoir has each cell at the potentials that favour it least, of those that the two crystals allow. A relaxation has settled once its forces are under 0.12 eV/Å and the next step promises under 0.03 eV, or once they are under 0.35 eV/Å and two steps have gained under 0.03 eV.", "check_against_measurements": {"summary": "This method failed its comparison with measurements on such contacts. Against 8 published barriers of cleanly laid or reacted contacts on bare 6H-SiC, it was 0.39 eV off (root mean square), and 0.18 eV too high on average. Seven more, on oxygen-covered 3C-SiC, were 0.71 eV too low. Over all 15, the difference between two contacts was 0.51 eV off, which is worse than the 0.41 eV of predicting none, and had the right sign in only 12 of 23 pairs that differ by 0.2 eV or more. Most compounds, and interface energies, are unchecked. The calculated gaps are 0.11 to 0.14 eV under the measured ones in Hara's thesis (Kyoto University). So these values are this method's, and aren't known to be a real contact's.", "properties": {}}, "notes": ["on this polar face the barrier is rough, as the potential's slope in the semiconductor's middle is followed in a straight line to the face", "every interface is clean and at 0 K; the search lets the outer 3 to 4 Å of each crystal mix, which for a reactive metal can take up most or all of the contact, as that may be only 11 Å thick", "the search is short and can miss the lowest arrangement, and the barriers have no image lowering or band bending", "the k-mesh is shifted to leave out the zone's centre, so states at a band's very edge aren't sampled; a negative barrier means that the Fermi level lies in the band, and its size is rough", "VASP supplied the band edges' small steps from the k-mesh to the true extrema, and the spin–orbit shift", "the search could add or remove outer atoms, so the element that meets the contact needn't be the one that usually ends this face"], "electron_barrier_eV": 0.99, "hole_barrier_eV": 1.92, "hse06_band_gap_eV": 2.91, "interface_energy_J_per_m2": 1.32, "interface_energy_with_no_reservoir_J_per_m2": 1.91, "values_are": "means over the cells", "cells_without_a_result": 0, "barrier_standard_error_eV": 0.5, "barrier_standard_error_is": "from these cells' scatter", "chemical_potentials_against_the_elements_eV": {"Si": -0.36, "C": -0.36, "Hf": -1.7, "Ir": -0.57}, "cells": [{"contact_face": "(100)", "contact_strains_percent": [-0.7, -4.4], "area_angstrom2": 73.8, "formula": "C72Hf20Ir59Si82", "electron_barrier_eV": 0.49, "hole_barrier_eV": 2.42, "interface_energy_J_per_m2": 1.12, "rough_electron_barrier_at_the_opposite_face_eV": 1.12, "k_mesh": [6, 2, 1], "largest_force_eV_per_angstrom": 0.075, "relaxation_settled": true, "thickest_mixed_layer_angstrom": 0.8, "contact_atoms": 79, "contact_atoms_over_3.6_angstrom_from_the_semiconductors": 48, "structure_from_the_learned_potential": {"lattice_angstrom": [[4.615, 2.664, 0.0], [-9.23, 10.658, 0.0], [-1.968, 4.86, 38.029]], "species": ["Ir", "Ir", "Ir", "Ir", "Ir", "Ir", "Ir", "Ir", "Ir", "Ir", "Si", "Ir", "Hf", "Hf", "Hf", "Hf", "Hf", "Ir", "Ir", "Ir", "Si", "Si", "Si", "Si", "Si", "Si", "Si", "Si", "Si", "C", "C", "C", "C", "C", "C", "C", "C", "C", "Si", "Si", "Si", "Si", "Si", "Si", "Si", "Si", "Si", "C", "C", "C", "C", "C", "C", "C", "C", "C", "Si", "Si", "Si", "Si", "Si", "Si", "Si", "Si", "Si", "C", "C", "C", "C", "C", "C", "C", "C", "C", "Si", "Si", "Si", "Si", "Si", "Si", "Si", "Si", "Si", "C", "C", "C", "C", "C", "C", "C", "C", "C", "Si", "Si", "Si", "Si", "Si", "Si", "Si", "Si", "Si", "C", "C", "C", "C", "C", "C", "C", "C", "C", "Si", "Si", "Si", "Si", "Si", "Si", "Si", "Si", "Si", "C", "C", "C", "C", "C", "C", "C", "C", "C", "Si", "Si", "Si", "Si", "Si", "Si", "Si", "Si", "Si", "C", "C", "C", "C", "C", "C", "C", "C", "C", "Si", "Si", "Si", "Si", "Si", "Si", "Si", "Si", "Si", "C", "C", "C", "C", "C", "C", "C", "C", "C", "Si", "Si", "Si", "Si", "Si", "Si", "Si", "Si", "Si", "Ir", "Ir", "Ir", "Ir", "Ir", "Ir", "Ir", "Ir", "Ir", "Ir", "Ir", "Ir", "Hf", "Hf", "Ir", "Ir", "Hf", "Hf", "Hf", "Ir", "Ir", "Ir", "Ir", "Ir", "Ir", "Ir", "Ir", "Ir", "Ir", "Ir", "Hf", "Hf", "Hf", "Hf", "Hf", "Ir", "Ir", "Ir", "Ir", "Ir", "Ir", "Ir", "Ir", "Ir", "Ir", "Ir", "Ir", "Ir", "Ir", "Ir", "Hf", "Hf", "Hf", "Hf", "Hf", "Ir", "Ir", "Ir", "Ir", "Ir"], "cartesian_positions_angstrom": [[-2.338, 5.278, -14.7], [-0.002, 6.626, -14.697], [1.376, 4.211, -14.673], [-5.054, 10.061, -14.665], [-7.404, 8.698, -14.66], [-0.965, 2.859, -14.658], [-3.689, 7.696, -14.649], [-1.373, 9.027, -14.644], [2.755, 1.851, -14.615], [0.39, 0.483, -14.586], [-6.978, 10.588, -13.228], [-0.54, 4.739, -12.761], [0.865, 2.462, -12.763], [-1.792, 7.107, -12.768], [-5.54, 8.254, -12.731], [-2.844, 3.416, -12.683], [-4.633, 11.84, -12.639], [-4.128, 5.846, -12.633], [-3.193, 9.539, -12.618], [3.243, 3.641, -12.472], [-1.372, 4.51, -10.514], [-7.605, 9.838, -10.486], [-4.482, 9.746, -10.473], [0.034, 7.204, -10.48], [3.031, 1.943, -10.413], [1.61, 4.352, -10.418], [-1.669, 9.628, -10.393], [-3.243, 7.037, -10.373], [-0.157, 1.696, -10.315], [-4.608, 11.592, -9.937], [-3.017, 3.557, -9.94], [-6.114, 8.853, -9.914], [-1.549, 6.27, -9.854], [1.53, 0.924, -9.828], [0.035, 3.508, -9.761], [-4.709, 6.2, -9.629], [-3.134, 8.806, -9.625], [3.04, 3.55, -9.508], [-3.053, 3.561, -7.955], [-4.605, 11.567, -7.946], [-6.137, 8.871, -7.938], [-1.54, 6.24, -7.92], [1.54, 0.901, -7.891], [0.012, 3.545, -7.866], [-4.645, 6.211, -7.794], [-3.092, 8.857, -7.792], [3.067, 3.555, -7.714], [-6.138, 10.659, -7.324], [0.014, 5.344, -7.309], [-3.076, 10.675, -7.297], [-3.065, 5.325, -7.284], [-9.203, 10.647, -7.242], [-1.541, 2.695, -7.229], [-4.644, 7.995, -7.213], [1.523, 2.646, -7.197], [-1.553, 7.975, -7.199], [-6.146, 10.658, -5.38], [-4.628, 7.997, -5.332], [-3.076, 10.669, -5.37], [-3.068, 5.325, -5.366], [-1.542, 7.982, -5.326], [-1.542, 2.685, -5.34], [0.007, 5.339, -5.377], [0.016, -0.01, -5.344], [1.53, 2.657, -5.323], [1.549, 0.879, -4.72], [-6.162, 8.89, -4.726], [-4.615, 11.539, -4.73], [-4.611, 6.214, -4.721], [-3.081, 8.89, -4.723], [1.534, 6.222, -4.722], [-1.535, 6.207, -4.722], [3.083, 3.555, -4.726], [0.0, 3.565, -4.719], [1.538, 0.888, -2.831], [-6.153, 8.882, -2.831], [-4.615, 11.546, -2.831], [-4.615, 6.217, -2.831], [-3.077, 8.882, -2.831], [1.538, 6.217, -2.831], [-1.538, 6.217, -2.831], [3.077, 3.553, -2.831], [0.0, 3.553, -2.831], [0.0, 1.776, -2.204], [-7.692, 9.77, -2.204], [-6.153, 12.434, -2.204], [-1.538, 9.77, -2.204], [-4.615, 9.77, -2.204], [0.0, 7.105, -2.204], [-3.077, 7.105, -2.204], [1.538, 4.441, -2.204], [-1.538, 4.441, -2.204], [0.0, 1.776, -0.317], [-7.692, 9.77, -0.317], [-6.153, 12.434, -0.317], [-1.538, 9.77, -0.317], [-4.615, 9.77, -0.317], [0.0, 7.105, -0.317], [-3.077, 7.105, -0.317], [1.538, 4.441, -0.317], [-1.538, 4.441, -0.317], [-6.153, 10.658, 0.307], [-4.615, 7.993, 0.307], [-3.077, 10.658, 0.307], [-3.077, 5.329, 0.307], [-1.538, 7.993, 0.307], [-1.538, 2.664, 0.307], [0.0, 5.329, 0.307], [0.0, 0.0, 0.307], [1.538, 2.664, 0.307], [-6.153, 10.658, 2.2], [-4.615, 7.993, 2.2], [-3.077, 10.658, 2.2], [-3.077, 5.329, 2.2], [-1.538, 7.993, 2.2], [-1.538, 2.664, 2.2], [0.0, 5.329, 2.2], [0.0, 0.0, 2.2], [1.538, 2.664, 2.2], [0.0, 1.776, 2.831], [-7.692, 9.77, 2.831], [-6.153, 12.434, 2.831], [-1.538, 9.77, 2.831], [-4.615, 9.77, 2.831], [0.0, 7.105, 2.831], [-3.077, 7.105, 2.831], [1.538, 4.441, 2.831], [-1.538, 4.441, 2.831], [0.003, 1.766, 4.706], [-7.695, 9.766, 4.722], [-6.146, 12.434, 4.733], [-1.544, 9.774, 4.706], [-4.61, 9.774, 4.734], [-0.01, 7.112, 4.698], [-3.074, 7.093, 4.704], [1.531, 4.446, 4.704], [-1.536, 4.427, 4.698], [1.542, 0.88, 5.351], [-6.156, 8.885, 5.351], [-4.605, 11.55, 5.424], [-4.626, 6.229, 5.331], [-3.065, 8.859, 5.35], [1.523, 6.234, 5.325], [-1.529, 6.192, 5.326], [3.065, 3.571, 5.349], [0.006, 3.534, 5.332], [-3.116, 3.602, 7.191], [-1.512, 6.154, 7.192], [-4.637, 6.242, 7.201], [0.013, 3.517, 7.202], [-7.69, 11.536, 7.228], [-6.159, 8.884, 7.228], [3.039, 3.606, 7.226], [-3.046, 8.819, 7.227], [-4.601, 11.551, 7.36], [-3.112, 5.406, 7.835], [0.052, 5.255, 7.836], [-1.466, 7.889, 7.841], [-1.591, 2.774, 7.842], [1.563, 2.627, 7.869], [-4.632, 8.029, 7.87], [-0.042, 0.098, 7.898], [-3.011, 10.569, 7.899], [-6.164, 10.649, 7.911], [-1.163, 7.412, 9.67], [-1.851, 3.272, 9.67], [-0.336, 0.654, 9.704], [-2.678, 10.031, 9.707], [-3.312, 5.799, 9.687], [0.292, 4.882, 9.688], [1.73, 2.384, 9.748], [-4.76, 8.293, 9.749], [-6.157, 10.652, 9.804], [0.785, 6.675, 11.083], [-1.517, 5.332, 11.086], [-2.925, 7.779, 11.117], [2.198, 4.232, 11.121], [-0.108, 2.889, 11.124], [-5.241, 6.45, 11.126], [-5.675, 12.491, 11.27], [-4.325, 10.15, 11.277], [-6.599, 8.837, 11.299], [-7.95, 11.177, 11.302], [-3.381, 5.9, 13.216], [0.344, 4.778, 13.217], [-1.994, 3.495, 13.285], [-1.047, 7.182, 13.287], [-0.609, 1.1, 13.269], [-2.428, 9.578, 13.27], [-3.832, 11.998, 13.36], [-4.76, 8.291, 13.352], [1.724, 2.39, 13.353], [-6.135, 10.668, 13.362], [-2.896, 7.728, 15.29], [0.79, 6.672, 15.261], [-5.674, 12.547, 15.328], [-6.592, 8.792, 15.326], [-0.142, 2.952, 15.287], [-4.277, 10.126, 15.327], [-5.205, 6.392, 15.289], [2.17, 4.285, 15.29], [-7.987, 11.208, 15.327], [-1.518, 5.337, 15.262], [-4.747, 8.26, 17.321], [-1.058, 7.201, 17.303], [1.702, 2.423, 17.318], [-3.828, 12.003, 17.326], [-1.987, 3.479, 17.31], [-2.435, 9.587, 17.319], [-3.361, 5.862, 17.3], [-0.607, 1.095, 17.318], [-6.134, 10.67, 17.318], [0.319, 4.816, 17.299], [-2.899, 7.729, 19.327], [0.782, 6.67, 19.332], [-5.671, 12.537, 19.319], [-6.595, 8.804, 19.329], [-0.137, 2.954, 19.332], [-4.281, 10.134, 19.326], [-5.211, 6.392, 19.33], [2.169, 4.281, 19.337], [-7.98, 11.206, 19.321], [-1.518, 5.338, 19.329], [-4.754, 8.273, 21.292], [-1.068, 7.194, 21.337], [1.718, 2.402, 21.311], [-3.826, 12.013, 21.317], [-1.991, 3.488, 21.311], [-2.443, 9.594, 21.366], [-3.374, 5.869, 21.346], [-0.592, 1.079, 21.338], [-6.13, 10.68, 21.338], [0.322, 4.808, 21.398]]}, "structure_relaxed_in_r2scan": {"lattice_angstrom": [[4.615, 2.664, 0.0], [-9.23, 10.658, 0.0], [-1.9, 4.842, 38.093]], "species": ["Ir", "Ir", "Ir", "Ir", "Ir", "Ir", "Ir", "Ir", "Ir", "Ir", "Si", "Ir", "Hf", "Hf", "Hf", "Hf", "Hf", "Ir", "Ir", "Ir", "Si", "Si", "Si", "Si", "Si", "Si", "Si", "Si", "Si", "C", "C", "C", "C", "C", "C", "C", "C", "C", "Si", "Si", "Si", "Si", "Si", "Si", "Si", "Si", "Si", "C", "C", "C", "C", "C", "C", "C", "C", "C", "Si", "Si", "Si", "Si", "Si", "Si", "Si", "Si", "Si", "C", "C", "C", "C", "C", "C", "C", "C", "C", "Si", "Si", "Si", "Si", "Si", "Si", "Si", "Si", "Si", "C", "C", "C", "C", "C", "C", "C", "C", "C", "Si", "Si", "Si", "Si", "Si", "Si", "Si", "Si", "Si", "C", "C", "C", "C", "C", "C", "C", "C", "C", "Si", "Si", "Si", "Si", "Si", "Si", "Si", "Si", "Si", "C", "C", "C", "C", "C", "C", "C", "C", "C", "Si", "Si", "Si", "Si", "Si", "Si", "Si", "Si", "Si", "C", "C", "C", "C", "C", "C", "C", "C", "C", "Si", "Si", "Si", "Si", "Si", "Si", "Si", "Si", "Si", "C", "C", "C", "C", "C", "C", "C", "C", "C", "Si", "Si", "Si", "Si", "Si", "Si", "Si", "Si", "Si", "Ir", "Ir", "Ir", "Ir", "Ir", "Ir", "Ir", "Ir", "Ir", "Ir", "Ir", "Ir", "Hf", "Hf", "Ir", "Ir", "Hf", "Hf", "Hf", "Ir", "Ir", "Ir", "Ir", "Ir", "Ir", "Ir", "Ir", "Ir", "Ir", "Ir", "Hf", "Hf", "Hf", "Hf", "Hf", "Ir", "Ir", "Ir", "Ir", "Ir", "Ir", "Ir", "Ir", "Ir", "Ir", "Ir", "Ir", "Ir", "Ir", "Ir", "Hf", "Hf", "Hf", "Hf", "Hf", "Ir", "Ir", "Ir", "Ir", "Ir"], "cartesian_positions_angstrom": [[-2.408, 5.298, -14.704], [-0.074, 6.638, -14.708], [1.305, 4.232, -14.685], [-5.12, 10.083, -14.689], [-7.458, 8.725, -14.699], [-1.028, 2.867, -14.667], [-3.761, 7.694, -14.67], [-1.449, 9.036, -14.669], [2.696, 1.861, -14.647], [0.343, 0.499, -14.623], [-7.028, 10.613, -13.259], [-0.598, 4.747, -12.761], [0.797, 2.498, -12.766], [-1.85, 7.102, -12.758], [-5.612, 8.266, -12.738], [-2.922, 3.446, -12.666], [-4.661, 11.866, -12.66], [-4.222, 5.88, -12.595], [-3.274, 9.556, -12.646], [3.191, 3.652, -12.484], [-1.364, 4.508, -10.513], [-7.604, 9.82, -10.475], [-4.46, 9.745, -10.492], [0.034, 7.206, -10.466], [3.022, 1.935, -10.409], [1.621, 4.35, -10.431], [-1.616, 9.621, -10.402], [-3.223, 7.026, -10.351], [-0.145, 1.687, -10.317], [-4.606, 11.584, -9.92], [-3.011, 3.559, -9.93], [-6.097, 8.852, -9.905], [-1.53, 6.257, -9.82], [1.537, 0.908, -9.804], [0.049, 3.503, -9.759], [-4.687, 6.199, -9.601], [-3.097, 8.798, -9.646], [3.042, 3.545, -9.512], [-3.044, 3.555, -7.957], [-4.603, 11.564, -7.946], [-6.122, 8.868, -7.939], [-1.528, 6.237, -7.908], [1.549, 0.896, -7.886], [0.027, 3.537, -7.871], [-4.631, 6.209, -7.783], [-3.074, 8.853, -7.811], [3.075, 3.551, -7.726], [-6.132, 10.654, -7.307], [0.024, 5.336, -7.297], [-3.067, 10.67, -7.296], [-3.055, 5.319, -7.266], [-9.2, 10.645, -7.233], [-1.529, 2.689, -7.225], [-4.625, 7.996, -7.207], [1.535, 2.644, -7.188], [-1.541, 7.976, -7.186], [-6.14, 10.656, -5.378], [-4.621, 7.998, -5.334], [-3.071, 10.667, -5.374], [-3.062, 5.321, -5.362], [-1.538, 7.982, -5.325], [-1.536, 2.682, -5.343], [0.013, 5.335, -5.375], [0.02, -0.011, -5.345], [1.534, 2.654, -5.324], [1.552, 0.878, -4.712], [-6.156, 8.887, -4.72], [-4.61, 11.539, -4.724], [-4.606, 6.214, -4.714], [-3.076, 8.889, -4.716], [1.539, 6.219, -4.715], [-1.53, 6.207, -4.715], [3.087, 3.554, -4.72], [0.004, 3.561, -4.712], [1.538, 0.888, -2.831], [-6.153, 8.882, -2.831], [-4.615, 11.546, -2.831], [-4.615, 6.217, -2.831], [-3.077, 8.882, -2.831], [1.538, 6.217, -2.831], [-1.538, 6.217, -2.831], [3.077, 3.553, -2.831], [0.0, 3.553, -2.831], [0.0, 1.776, -2.204], [-7.692, 9.77, -2.204], [-6.153, 12.434, -2.204], [-1.538, 9.77, -2.204], [-4.615, 9.77, -2.204], [0.0, 7.105, -2.204], [-3.077, 7.105, -2.204], [1.538, 4.441, -2.204], [-1.538, 4.441, -2.204], [0.0, 1.776, -0.317], [-7.692, 9.77, -0.317], [-6.153, 12.434, -0.317], [-1.538, 9.77, -0.317], [-4.615, 9.77, -0.317], [0.0, 7.105, -0.317], [-3.077, 7.105, -0.317], [1.538, 4.441, -0.317], [-1.538, 4.441, -0.317], [-6.153, 10.658, 0.307], [-4.615, 7.993, 0.307], [-3.077, 10.658, 0.307], [-3.077, 5.329, 0.307], [-1.538, 7.993, 0.307], [-1.538, 2.664, 0.307], [0.0, 5.329, 0.307], [0.0, 0.0, 0.307], [1.538, 2.664, 0.307], [-6.153, 10.658, 2.2], [-4.615, 7.993, 2.2], [-3.077, 10.658, 2.2], [-3.077, 5.329, 2.2], [-1.538, 7.993, 2.2], [-1.538, 2.664, 2.2], [0.0, 5.329, 2.2], [0.0, 0.0, 2.2], [1.538, 2.664, 2.2], [0.0, 1.776, 2.831], [-7.692, 9.77, 2.831], [-6.153, 12.434, 2.831], [-1.538, 9.77, 2.831], [-4.615, 9.77, 2.831], [0.0, 7.105, 2.831], [-3.077, 7.105, 2.831], [1.538, 4.441, 2.831], [-1.538, 4.441, 2.831], [0.004, 1.768, 4.71], [-7.693, 9.769, 4.727], [-6.147, 12.436, 4.739], [-1.544, 9.776, 4.71], [-4.61, 9.774, 4.74], [-0.011, 7.114, 4.7], [-3.075, 7.094, 4.706], [1.529, 4.448, 4.706], [-1.536, 4.427, 4.7], [1.542, 0.882, 5.35], [-6.157, 8.887, 5.351], [-4.603, 11.553, 5.42], [-4.628, 6.231, 5.328], [-3.064, 8.858, 5.346], [1.52, 6.237, 5.319], [-1.53, 6.191, 5.319], [3.063, 3.575, 5.346], [0.006, 3.534, 5.328], [-3.116, 3.605, 7.188], [-1.512, 6.156, 7.188], [-4.636, 6.243, 7.203], [0.013, 3.52, 7.204], [-7.689, 11.543, 7.235], [-6.155, 8.884, 7.236], [3.035, 3.608, 7.228], [-3.049, 8.816, 7.228], [-4.608, 11.55, 7.364], [-3.111, 5.409, 7.828], [0.053, 5.258, 7.829], [-1.463, 7.886, 7.837], [-1.593, 2.782, 7.837], [1.562, 2.63, 7.874], [-4.633, 8.029, 7.874], [-0.045, 0.104, 7.891], [-3.01, 10.565, 7.891], [-6.17, 10.647, 7.916], [-1.176, 7.444, 9.676], [-1.837, 3.25, 9.676], [-0.321, 0.629, 9.71], [-2.698, 10.063, 9.71], [-3.298, 5.78, 9.687], [0.28, 4.91, 9.688], [1.723, 2.399, 9.762], [-4.755, 8.281, 9.763], [-6.16, 10.653, 9.82], [0.798, 6.676, 11.084], [-1.51, 5.345, 11.087], [-2.92, 7.78, 11.117], [2.201, 4.238, 11.123], [-0.106, 2.905, 11.124], [-5.226, 6.446, 11.132], [-5.674, 12.495, 11.277], [-4.323, 10.153, 11.28], [-6.596, 8.836, 11.298], [-7.951, 11.182, 11.303], [-3.378, 5.9, 13.212], [0.345, 4.781, 13.212], [-1.989, 3.496, 13.308], [-1.044, 7.186, 13.31], [-0.608, 1.1, 13.263], [-2.427, 9.579, 13.264], [-3.829, 11.998, 13.359], [-4.759, 8.293, 13.35], [1.727, 2.389, 13.349], [-6.135, 10.668, 13.35], [-2.894, 7.728, 15.302], [0.791, 6.672, 15.276], [-5.676, 12.545, 15.332], [-6.591, 8.792, 15.327], [-0.139, 2.952, 15.3], [-4.277, 10.125, 15.332], [-5.202, 6.394, 15.301], [2.171, 4.286, 15.302], [-7.988, 11.212, 15.332], [-1.515, 5.339, 15.279], [-4.744, 8.26, 17.344], [-1.055, 7.204, 17.33], [1.709, 2.418, 17.34], [-3.824, 12.002, 17.344], [-1.979, 3.478, 17.335], [-2.431, 9.587, 17.329], [-3.357, 5.862, 17.314], [-0.602, 1.093, 17.328], [-6.13, 10.667, 17.336], [0.324, 4.82, 17.322], [-2.899, 7.731, 19.361], [0.785, 6.67, 19.362], [-5.67, 12.534, 19.352], [-6.594, 8.801, 19.358], [-0.132, 2.957, 19.359], [-4.28, 10.134, 19.355], [-5.211, 6.396, 19.364], [2.17, 4.283, 19.362], [-7.977, 11.204, 19.355], [-1.513, 5.34, 19.357], [-4.754, 8.267, 21.343], [-1.065, 7.208, 21.369], [1.73, 2.395, 21.342], [-3.826, 12.01, 21.361], [-1.983, 3.484, 21.344], [-2.452, 9.602, 21.393], [-3.366, 5.871, 21.385], [-0.585, 1.075, 21.367], [-6.128, 10.672, 21.373], [0.328, 4.809, 21.441]]}}, {"contact_face": "(110)", "contact_strains_percent": [4.1, -4.4], "area_angstrom2": 65.6, "formula": "C64Hf12Ir41Si73", "electron_barrier_eV": 1.49, "hole_barrier_eV": 1.42, "interface_energy_J_per_m2": 1.52, "rough_electron_barrier_at_the_opposite_face_eV": 0.83, "k_mesh": [6, 2, 1], "largest_force_eV_per_angstrom": 0.08, "relaxation_settled": true, "thickest_mixed_layer_angstrom": 0.5, "contact_atoms": 53, "contact_atoms_over_3.6_angstrom_from_the_semiconductors": 29, "structure_from_the_learned_potential": {"lattice_angstrom": [[4.615, 2.664, 0.0], [-6.153, 10.658, 0.0], [2.462, -5.392, 34.528]], "species": ["Ir", "Ir", "Ir", "Ir", "Ir", "Ir", "Hf", "Hf", "Hf", "Ir", "Ir", "Ir", "Si", "Ir", "Ir", "Ir", "Ir", "Ir", "Si", "Si", "Si", "Si", "Si", "Si", "Si", "Si", "C", "C", "C", "C", "C", "C", "C", "C", "Si", "Si", "Si", "Si", "Si", "Si", "Si", "Si", "C", "C", "C", "C", "C", "C", "C", "C", "Si", "Si", "Si", "Si", "Si", "Si", "Si", "Si", "C", "C", "C", "C", "C", "C", "C", "C", "Si", "Si", "Si", "Si", "Si", "Si", "Si", "Si", "C", "C", "C", "C", "C", "C", "C", "C", "Si", "Si", "Si", "Si", "Si", "Si", "Si", "Si", "C", "C", "C", "C", "C", "C", "C", "C", "Si", "Si", "Si", "Si", "Si", "Si", "Si", "Si", "C", "C", "C", "C", "C", "C", "C", "C", "Si", "Si", "Si", "Si", "Si", "Si", "Si", "Si", "C", "C", "C", "C", "C", "C", "C", "C", "Si", "Si", "Si", "Si", "Si", "Si", "Si", "Si", "C", "C", "C", "C", "C", "C", "C", "C", "Si", "Si", "Si", "Si", "Si", "Si", "Si", "Si", "Ir", "Ir", "Ir", "Ir", "Ir", "Ir", "Ir", "Ir", "Hf", "Ir", "Hf", "Hf", "Ir", "Ir", "Ir", "Ir", "Ir", "Ir", "Hf", "Hf", "Hf", "Ir", "Ir", "Ir", "Ir", "Ir", "Ir", "Ir", "Ir", "Ir", "Hf", "Hf", "Hf", "Ir", "Ir", "Ir"], "cartesian_positions_angstrom": [[2.455, 4.957, -15.038], [-3.974, 10.677, -15.038], [-1.955, 7.187, -15.02], [0.353, 8.496, -14.902], [-1.686, 12.024, -14.899], [0.128, 3.614, -14.85], [0.042, 1.112, -13.641], [-2.084, 4.796, -13.628], [-4.093, 8.285, -13.622], [0.294, 6.039, -13.475], [2.307, 2.548, -13.468], [-1.806, 9.604, -13.436], [2.14, 4.779, -12.646], [-3.949, 10.791, -12.354], [-1.85, 7.151, -12.341], [0.359, 8.54, -12.171], [-1.647, 12.01, -12.171], [-0.116, 3.478, -12.065], [-1.579, 9.751, -10.591], [-1.577, 4.447, -10.396], [-0.017, 1.744, -10.39], [3.04, 1.788, -10.386], [-0.008, 7.072, -10.381], [-3.074, 7.12, -10.358], [-4.606, 9.774, -10.36], [1.548, 4.448, -10.32], [-0.035, 8.897, -9.801], [-1.548, 11.514, -9.798], [-1.539, 6.196, -9.739], [1.517, 0.904, -9.736], [-3.074, 8.889, -9.77], [-0.01, 3.552, -9.732], [1.525, 6.216, -9.743], [3.067, 3.544, -9.743], [-0.007, 8.887, -7.896], [-1.539, 11.541, -7.896], [-3.065, 8.89, -7.882], [-1.536, 6.216, -7.849], [-4.615, 11.552, -7.848], [1.535, 6.22, -7.85], [3.077, 3.548, -7.849], [-0.009, 3.549, -7.85], [-4.612, 7.997, -7.278], [-3.085, 5.337, -7.257], [-1.536, 13.313, -7.256], [0.0, 5.326, -7.244], [-3.07, 10.662, -7.258], [-1.533, 7.999, -7.259], [1.535, 2.668, -7.242], [3.074, 5.328, -7.243], [-4.613, 7.995, -5.362], [-3.072, 10.659, -5.353], [-3.081, 5.334, -5.35], [-1.535, 7.998, -5.353], [-1.538, 2.664, -5.342], [0.0, 5.329, -5.343], [0.002, -0.005, -5.35], [1.538, 2.666, -5.342], [-1.535, 11.544, -4.726], [1.54, 0.887, -4.726], [-0.0, 8.886, -4.726], [-3.076, 8.882, -4.73], [1.538, 6.22, -4.724], [-1.539, 6.219, -4.727], [3.079, 3.551, -4.723], [-0.0, 3.553, -4.719], [-1.538, 11.546, -2.831], [1.538, 0.888, -2.831], [0.0, 8.882, -2.831], [-3.077, 8.882, -2.831], [1.538, 6.217, -2.831], [-1.538, 6.217, -2.831], [3.077, 3.553, -2.831], [0.0, 3.553, -2.831], [-3.077, 12.434, -2.204], [0.0, 1.776, -2.204], [-1.538, 9.77, -2.204], [-4.615, 9.77, -2.204], [0.0, 7.105, -2.204], [-3.077, 7.105, -2.204], [1.538, 4.441, -2.204], [-1.538, 4.441, -2.204], [-3.077, 12.434, -0.317], [0.0, 1.776, -0.317], [-1.538, 9.77, -0.317], [-4.615, 9.77, -0.317], [0.0, 7.105, -0.317], [-3.077, 7.105, -0.317], [1.538, 4.441, -0.317], [-1.538, 4.441, -0.317], [-4.615, 7.993, 0.307], [-3.077, 10.658, 0.307], [-3.077, 5.329, 0.307], [-1.538, 7.993, 0.307], [-1.538, 2.664, 0.307], [0.0, 5.329, 0.307], [0.0, 0.0, 0.307], [1.538, 2.664, 0.307], [-4.615, 7.993, 2.2], [-3.077, 10.658, 2.2], [-3.077, 5.329, 2.2], [-1.538, 7.993, 2.2], [-1.538, 2.664, 2.2], [0.0, 5.329, 2.2], [0.0, 0.0, 2.2], [1.538, 2.664, 2.2], [-3.077, 12.434, 2.831], [0.0, 1.776, 2.831], [-1.538, 9.77, 2.831], [-4.615, 9.77, 2.831], [0.0, 7.105, 2.831], [-3.077, 7.105, 2.831], [1.538, 4.441, 2.831], [-1.538, 4.441, 2.831], [-3.076, 12.436, 4.728], [-0.003, 1.769, 4.722], [-1.544, 9.773, 4.712], [-4.614, 9.773, 4.724], [0.007, 7.092, 4.703], [-3.082, 7.116, 4.72], [1.546, 4.423, 4.729], [-1.543, 4.445, 4.706], [-1.539, 11.548, 5.347], [1.54, 0.886, 5.356], [-0.014, 8.864, 5.311], [-3.071, 8.898, 5.378], [1.554, 6.199, 5.335], [-1.541, 6.233, 5.331], [3.094, 3.546, 5.398], [-0.023, 3.546, 5.332], [-0.018, 8.84, 7.178], [-0.05, 3.55, 7.212], [-1.547, 6.241, 7.214], [1.564, 6.186, 7.222], [-1.521, 11.546, 7.236], [1.545, 0.901, 7.249], [-3.074, 8.913, 7.291], [3.109, 3.535, 7.329], [-0.001, 10.613, 7.752], [-3.068, 5.303, 7.742], [-0.013, 5.349, 7.76], [1.497, 2.682, 7.79], [-3.066, 10.732, 7.931], [-6.071, 10.613, 7.94], [-1.557, 7.993, 7.957], [3.061, 5.308, 8.001], [0.184, 10.188, 9.527], [1.222, 3.051, 9.574], [-3.192, 5.555, 9.571], [0.156, 5.182, 9.596], [-3.056, 11.043, 9.852], [-5.741, 10.427, 9.876], [-1.796, 7.959, 9.942], [2.901, 5.134, 10.059], [2.956, 2.692, 11.034], [-3.866, 9.108, 11.053], [-1.472, 5.731, 11.124], [1.136, 6.602, 11.172], [-1.352, 10.069, 11.227], [0.351, 1.725, 11.233], [-3.707, 6.475, 12.583], [-1.602, 2.856, 12.645], [0.693, 4.185, 12.624], [-1.157, 12.604, 12.69], [-1.38, 7.808, 12.772], [-3.49, 11.31, 12.798], [0.811, 6.634, 13.971], [-1.5, 5.292, 13.96], [-3.589, 8.871, 14.044], [2.843, 3.122, 14.017], [0.526, 1.782, 14.029], [-1.264, 10.214, 14.056], [-3.685, 6.411, 15.36], [-5.75, 9.998, 15.427], [-1.66, 2.89, 15.427], [-1.385, 7.751, 15.454], [-3.441, 11.32, 15.47], [0.653, 4.219, 15.365], [-1.508, 5.323, 16.781], [-3.563, 8.868, 16.839], [0.527, 1.783, 16.806], [0.786, 6.657, 16.82], [-1.251, 10.197, 16.782], [2.833, 3.104, 16.804], [-1.39, 7.765, 18.239], [-3.445, 11.324, 18.236], [0.665, 4.218, 18.18], [-3.689, 6.422, 18.168], [-5.753, 9.998, 18.188], [-1.655, 2.874, 18.187]]}, "structure_relaxed_in_r2scan": {"lattice_angstrom": [[4.615, 2.664, 0.0], [-6.153, 10.658, 0.0], [2.499, -5.397, 34.533]], "species": ["Ir", "Ir", "Ir", "Ir", "Ir", "Ir", "Hf", "Hf", "Hf", "Ir", "Ir", "Ir", "Si", "Ir", "Ir", "Ir", "Ir", "Ir", "Si", "Si", "Si", "Si", "Si", "Si", "Si", "Si", "C", "C", "C", "C", "C", "C", "C", "C", "Si", "Si", "Si", "Si", "Si", "Si", "Si", "Si", "C", "C", "C", "C", "C", "C", "C", "C", "Si", "Si", "Si", "Si", "Si", "Si", "Si", "Si", "C", "C", "C", "C", "C", "C", "C", "C", "Si", "Si", "Si", "Si", "Si", "Si", "Si", "Si", "C", "C", "C", "C", "C", "C", "C", "C", "Si", "Si", "Si", "Si", "Si", "Si", "Si", "Si", "C", "C", "C", "C", "C", "C", "C", "C", "Si", "Si", "Si", "Si", "Si", "Si", "Si", "Si", "C", "C", "C", "C", "C", "C", "C", "C", "Si", "Si", "Si", "Si", "Si", "Si", "Si", "Si", "C", "C", "C", "C", "C", "C", "C", "C", "Si", "Si", "Si", "Si", "Si", "Si", "Si", "Si", "C", "C", "C", "C", "C", "C", "C", "C", "Si", "Si", "Si", "Si", "Si", "Si", "Si", "Si", "Ir", "Ir", "Ir", "Ir", "Ir", "Ir", "Ir", "Ir", "Hf", "Ir", "Hf", "Hf", "Ir", "Ir", "Ir", "Ir", "Ir", "Ir", "Hf", "Hf", "Hf", "Ir", "Ir", "Ir", "Ir", "Ir", "Ir", "Ir", "Ir", "Ir", "Hf", "Hf", "Hf", "Ir", "Ir", "Ir"], "cartesian_positions_angstrom": [[2.408, 4.933, -15.057], [-3.998, 10.702, -15.021], [-1.958, 7.172, -15.002], [0.33, 8.501, -14.97], [-1.699, 12.018, -14.971], [0.083, 3.596, -14.916], [-0.016, 1.13, -13.67], [-2.099, 4.738, -13.661], [-4.091, 8.293, -13.646], [0.255, 6.001, -13.538], [2.253, 2.534, -13.544], [-1.786, 9.614, -13.116], [2.064, 4.732, -12.645], [-4.003, 10.804, -12.338], [-1.871, 7.099, -12.324], [0.448, 8.414, -12.238], [-1.71, 12.159, -12.242], [-0.139, 3.46, -12.117], [-1.631, 9.718, -10.59], [-1.577, 4.438, -10.425], [-0.02, 1.741, -10.42], [3.055, 1.785, -10.376], [-0.0, 7.079, -10.372], [-3.082, 7.12, -10.35], [-4.603, 9.761, -10.355], [1.562, 4.453, -10.331], [-0.048, 8.895, -9.814], [-1.549, 11.498, -9.814], [-1.534, 6.188, -9.747], [1.516, 0.906, -9.744], [-3.1, 8.869, -9.722], [-0.001, 3.552, -9.75], [1.529, 6.214, -9.736], [3.07, 3.543, -9.737], [-0.006, 8.887, -7.897], [-1.535, 11.537, -7.898], [-3.074, 8.883, -7.864], [-1.529, 6.214, -7.856], [-4.612, 11.554, -7.855], [1.54, 6.219, -7.857], [3.08, 3.551, -7.857], [-0.004, 3.549, -7.864], [-4.617, 7.991, -7.257], [-3.081, 5.336, -7.255], [-1.533, 13.313, -7.255], [0.004, 5.324, -7.24], [-3.071, 10.663, -7.251], [-1.531, 7.994, -7.251], [1.537, 2.67, -7.239], [3.08, 5.33, -7.239], [-4.616, 7.992, -5.356], [-3.072, 10.66, -5.353], [-3.079, 5.334, -5.353], [-1.534, 7.996, -5.353], [-1.535, 2.665, -5.346], [0.002, 5.327, -5.346], [0.004, -0.006, -5.353], [1.539, 2.666, -5.345], [-1.536, 11.545, -4.721], [1.54, 0.887, -4.723], [0.0, 8.884, -4.721], [-3.076, 8.881, -4.727], [1.539, 6.22, -4.723], [-1.538, 6.218, -4.723], [3.08, 3.551, -4.722], [0.002, 3.553, -4.716], [-1.538, 11.546, -2.831], [1.538, 0.888, -2.831], [0.0, 8.882, -2.831], [-3.077, 8.882, -2.831], [1.538, 6.217, -2.831], [-1.538, 6.217, -2.831], [3.077, 3.553, -2.831], [0.0, 3.553, -2.831], [-3.077, 12.434, -2.204], [0.0, 1.776, -2.204], [-1.538, 9.77, -2.204], [-4.615, 9.77, -2.204], [0.0, 7.105, -2.204], [-3.077, 7.105, -2.204], [1.538, 4.441, -2.204], [-1.538, 4.441, -2.204], [-3.077, 12.434, -0.317], [0.0, 1.776, -0.317], [-1.538, 9.77, -0.317], [-4.615, 9.77, -0.317], [0.0, 7.105, -0.317], [-3.077, 7.105, -0.317], [1.538, 4.441, -0.317], [-1.538, 4.441, -0.317], [-4.615, 7.993, 0.307], [-3.077, 10.658, 0.307], [-3.077, 5.329, 0.307], [-1.538, 7.993, 0.307], [-1.538, 2.664, 0.307], [0.0, 5.329, 0.307], [0.0, 0.0, 0.307], [1.538, 2.664, 0.307], [-4.615, 7.993, 2.2], [-3.077, 10.658, 2.2], [-3.077, 5.329, 2.2], [-1.538, 7.993, 2.2], [-1.538, 2.664, 2.2], [0.0, 5.329, 2.2], [0.0, 0.0, 2.2], [1.538, 2.664, 2.2], [-3.077, 12.434, 2.831], [0.0, 1.776, 2.831], [-1.538, 9.77, 2.831], [-4.615, 9.77, 2.831], [0.0, 7.105, 2.831], [-3.077, 7.105, 2.831], [1.538, 4.441, 2.831], [-1.538, 4.441, 2.831], [-3.074, 12.439, 4.73], [-0.001, 1.773, 4.724], [-1.544, 9.775, 4.716], [-4.614, 9.777, 4.729], [0.003, 7.094, 4.709], [-3.082, 7.116, 4.728], [1.545, 4.43, 4.732], [-1.544, 4.446, 4.711], [-1.54, 11.55, 5.344], [1.542, 0.892, 5.35], [-0.017, 8.865, 5.313], [-3.072, 8.902, 5.376], [1.551, 6.204, 5.334], [-1.542, 6.232, 5.334], [3.095, 3.551, 5.387], [-0.022, 3.55, 5.328], [-0.019, 8.845, 7.182], [-0.038, 3.558, 7.209], [-1.546, 6.24, 7.224], [1.561, 6.193, 7.225], [-1.526, 11.553, 7.235], [1.548, 0.909, 7.246], [-3.078, 8.917, 7.294], [3.109, 3.545, 7.316], [-0.006, 10.619, 7.752], [-3.074, 5.31, 7.751], [-0.008, 5.353, 7.77], [1.505, 2.691, 7.783], [-3.069, 10.738, 7.937], [-6.072, 10.624, 7.93], [-1.563, 7.995, 7.96], [3.07, 5.317, 7.99], [0.166, 10.216, 9.532], [1.258, 3.052, 9.58], [-3.204, 5.536, 9.581], [0.164, 5.169, 9.609], [-3.042, 11.047, 9.865], [-5.735, 10.46, 9.852], [-1.844, 7.919, 9.937], [2.891, 5.114, 10.033], [2.993, 2.692, 11.036], [-3.848, 9.122, 11.064], [-1.48, 5.737, 11.113], [1.148, 6.58, 11.177], [-1.339, 10.067, 11.232], [0.386, 1.733, 11.227], [-3.696, 6.48, 12.608], [-1.602, 2.792, 12.624], [0.677, 4.166, 12.644], [-1.136, 12.592, 12.682], [-1.36, 7.812, 12.744], [-3.479, 11.314, 12.787], [0.812, 6.625, 13.979], [-1.489, 5.29, 13.945], [-3.564, 8.858, 14.041], [2.836, 3.094, 14.022], [0.543, 1.763, 14.042], [-1.26, 10.215, 14.061], [-3.672, 6.402, 15.343], [-5.744, 9.982, 15.4], [-1.646, 2.877, 15.384], [-1.369, 7.736, 15.427], [-3.438, 11.313, 15.461], [0.661, 4.207, 15.392], [-1.503, 5.304, 16.787], [-3.552, 8.86, 16.808], [0.532, 1.769, 16.805], [0.804, 6.633, 16.78], [-1.243, 10.189, 16.777], [2.837, 3.104, 16.798], [-1.391, 7.75, 18.183], [-3.44, 11.295, 18.196], [0.673, 4.205, 18.18], [-3.687, 6.4, 18.155], [-5.757, 9.98, 18.173], [-1.636, 2.871, 18.183]]}}], "notes_on_the_results": {"notes": ["the search could add or remove atoms at the chemical potentials given, as if from a reservoir, and the interface energy includes what that gained; had the two crystals been their only source, with pure elements left over, the same cells would give 1.91 J/m², or less if those elements reacted in turn"]}, "run_times": ["structure search with the learned potential PET-MAD, 3 runs (74 to 233 atoms): 481 to 893 s each on 16 vCPUs (AMD EPYC).", "r²SCAN relaxation in our DFT code, 2 runs (190 to 233 atoms): 750 to 791 s each on 16 vCPUs (AMD EPYC).", "r²SCAN single point in our DFT code (233 atoms): 1,766 s on 16 vCPUs (AMD EPYC).", "r²SCAN single point in our DFT code (190 atoms): 196 s on 16 vCPUs (AMD EPYC)."]}